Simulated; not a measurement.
{"formula": "Rb2S", "space_group": "Pnma", "property": "band gap under pressure", "method": {"name": "r²SCAN+rVV10, from cells of slightly less and more volume with the shape and atoms relaxed, at 0 K", "program": "dft", "known_error": "In our tests of r²SCAN on nine mostly stiff crystals without moments, the gap's dE/d ln V was on average 1.0 eV from the measured one and its dE/dP 7 meV per GPa, though a soft crystal's error per GPa can be many times that."}, "notes": ["The remaining notes are on the crystal's structure and ground state.", "The gap in r²SCAN+rVV10 is typically 20 to 30% too narrow, by our tests."], "values": {"gap_slope_with_pressure_meV_per_GPa": 196, "gap_slope_with_log_volume_eV": -3.59, "least_direct_gap_slope_with_log_volume_eV": -3.59, "hydrostatic_bulk_modulus_GPa": 18.3}, "structure": {"cell": {"a": 8.141, "b": 5.066, "c": 9.916}, "sites": [["Rb", "4c", 0.0254, 0.25, 0.1759], ["Rb", "4c", 0.1501, 0.25, 0.5743], ["S", "4c", 0.2473, 0.25, 0.889]], "relaxed_in": "r²SCAN+rVV10", "starting_structure": "a calculated one from the Materials Project"}, "ground_state": {"method": "r²SCAN+rVV10", "program": "dft", "energy_above_hull_meV_per_atom": 0, "band_gap_eV": 2.61, "magnetic_order": "none"}, "notes_on_the_results": {"notes": ["With 2% less and more volume (steps of 0.02 in ln V), and the shape and atoms relaxed, the pressure changes by +0.38 and −0.35 GPa, which is a bulk modulus of 18.3 GPa. Each 1% of volume changes a by 0.56%, b by 0.25% and c by 0.19%.", "The r²SCAN+rVV10 gap changes by +73 meV when squeezed and by −71 meV when stretched, so dE/d ln V is −3.59 eV and dE/dP is 196.4 meV per GPa.", "The gap stays direct, so the least direct gap has nearly the same slope."]}, "run_times": {"this_property": ["r²SCAN+rVV10 relaxation in a fixed cell, 8 runs (12 atoms, 108 k-points): from 6 s (1 step) to 11 s (2 steps) on 16 vCPUs (AMD EPYC), summing to 72 s.", "r²SCAN+rVV10 single point with band energies, 3 runs (12 atoms, 24 k-points, bands at 52 k-points): 7 s each on 16 vCPUs (AMD EPYC), summing to 21 s.", "Together these used 25 vCPU-minutes."]}}